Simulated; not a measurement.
{"formula": "Mg2Sn2AsP3", "space_group": "C2", "property": "Raman spectrum", "method": {"name": "harmonic modes at Γ, from force constants by displacements in r²SCAN+rVV10, and Born charges and Raman tensors by perturbation theory in r²SCAN, with Placzek's formula for a powder's areas at 532 nm and 300 K, off resonance", "program": "The DFT code, with our own scripts for the modes, their symmetries and their areas", "known_error": "In our tests on 40 insulators, half of 110 measured Raman lines were met within 1.4%, and nine in ten within 7%; the line of largest area was the one that is measured strongest in 8 of 10 crystals (whose spectra we took from memory), and no efficiency was set against a measured one."}, "notes": ["Strongest means of largest area. Widths aren't calculated, and a narrow line may stand taller.", "Only a few kinds of bond are examined in naming a mode's motion, so it may also stretch others.", "The values leave out spin–orbit coupling.", "The remaining notes are on the crystal's structure and ground state.", "The gap in r²SCAN+rVV10 is typically 20 to 30% too narrow, by our tests."], "caution": "Some of these results are doubtful; see the notes after them.", "values": {"lines_allowed_by_symmetry": 21, "strongest_line_cm-1": 209, "strongest_line_percent_of_area": 14, "strongest_line_efficiency_1e-9_per_cm_per_sr": 890, "total_efficiency_1e-9_per_cm_per_sr": 6400, "lines": [{"frequency_cm-1": 81, "symmetry": "B", "area_percent_of_strongest": 4, "kinetic_energy_and_motion": "Sn 54%, As 19%"}, {"frequency_cm-1": 81, "symmetry": "A", "area_percent_of_strongest": 6, "kinetic_energy_and_motion": "Sn 56%, P 16%, As 15%"}, {"frequency_cm-1": 105, "symmetry": "B", "area_percent_of_strongest": 35, "kinetic_energy_and_motion": "Sn 39%, As 36%, Mg 17%"}, {"frequency_cm-1": 111, "symmetry": "A", "area_percent_of_strongest": 20, "kinetic_energy_and_motion": "Sn 64%, Mg 16%"}, {"frequency_cm-1": 120, "symmetry": "B", "area_percent_of_strongest": 71, "kinetic_energy_and_motion": "Mg 38%, P 36%, Sn 17%"}, {"frequency_cm-1": 128, "symmetry": "A", "area_percent_of_strongest": 76, "kinetic_energy_and_motion": "P 42%, Mg 33%, Sn 25%"}, {"frequency_cm-1": 209, "symmetry": "A", "area_percent_of_strongest": 100, "kinetic_energy_and_motion": "Sn 47%, As 43%"}, {"frequency_cm-1": 223, "symmetry": "B", "area_percent_of_strongest": 40, "kinetic_energy_and_motion": "As 69%, Sn 26%"}, {"frequency_cm-1": 235, "symmetry": "B", "area_percent_of_strongest": 10, "kinetic_energy_and_motion": "Mg 53%, Sn 31%"}, {"frequency_cm-1": 242, "symmetry": "B", "area_percent_of_strongest": 1, "kinetic_energy_and_motion": "P 50%, As 25%, Mg 22%"}, {"frequency_cm-1": 247, "symmetry": "A", "area_percent_of_strongest": 22, "kinetic_energy_and_motion": "Mg 52%, Sn 25%, P 18%"}, {"frequency_cm-1": 263, "symmetry": "A", "area_percent_of_strongest": 54, "kinetic_energy_and_motion": "Mg 53%, P 27%"}, {"frequency_cm-1": 312, "symmetry": "B", "area_percent_of_strongest": 15, "kinetic_energy_and_motion": "Mg 50%, P 43%; stretches Mg–P"}, {"frequency_cm-1": 317, "symmetry": "A", "area_percent_of_strongest": 99, "kinetic_energy_and_motion": "P 65%, Mg 26%"}, {"frequency_cm-1": 323, "symmetry": "B", "area_percent_of_strongest": 36, "kinetic_energy_and_motion": "P 93%; stretches Sn–P"}, {"frequency_cm-1": 326, "symmetry": "A", "area_percent_of_strongest": 38, "kinetic_energy_and_motion": "P 83%; stretches Sn–P"}, {"frequency_cm-1": 332, "symmetry": "B", "area_percent_of_strongest": 42, "kinetic_energy_and_motion": "P 77%; stretches Sn–P"}, {"frequency_cm-1": 342, "symmetry": "A", "area_percent_of_strongest": 15, "kinetic_energy_and_motion": "Mg 50%, P 49%; stretches Mg–P"}, {"frequency_cm-1": 345, "symmetry": "B", "area_percent_of_strongest": 11, "kinetic_energy_and_motion": "P 62%, Mg 32%; stretches Mg–P and Sn–P"}, {"frequency_cm-1": 355, "symmetry": "B", "area_percent_of_strongest": 8, "kinetic_energy_and_motion": "P 55%, Mg 44%; stretches Mg–P"}, {"frequency_cm-1": 362, "symmetry": "A", "area_percent_of_strongest": 16, "kinetic_energy_and_motion": "P 64%, Mg 34%; stretches Mg–P"}], "optical_modes_by_where_symmetry_allows_them": {"Raman and infrared": "10A + 11B"}, "mean_electronic_permittivity": 8.45}, "structure": {"cell": {"a": 12.981, "b": 5.911, "c": 5.949, "beta": 117.08}, "sites": [["Mg", "4c", 0.129, 0, 0.871], ["Sn", "4c", 0.1257, 0.4899, 0.3791], ["As", "2a", 0, 0.7481, 0], ["P", "2b", 0, 0.2456, 0.5], ["P", "4c", 0.2496, 0.2421, 0.2555]], "relaxed_in": "r²SCAN+rVV10", "starting_structure": "a calculated one from the Open Quantum Materials Database"}, "ground_state": {"method": "r²SCAN+rVV10", "program": "dft", "energy_above_hull_meV_per_atom": 2, "magnetic_order": "none"}, "notes_on_the_results": {"notes": ["The line at 317 cm⁻¹ is 99% as strong as the strongest, so a small error could make them change places.", "In the vibration at 209 cm⁻¹, with the largest move of an atom taken as 0.1 Å, the first-order changes of length include 0.00 to +0.02 Å for Sn–P (2.52 Å long), +0.02 to +0.04 Å for Mg–P (2.53 to 2.54 Å long) and −0.12 Å for Sn–As (2.59 Å long).", "For the three strongest lines, the sites with at least 15% of the kinetic energy are: Sn (47%) and As (43%) in the A line at 209 cm⁻¹; P2 (35%), P1 (30%) and Mg (26%) in the A line at 317 cm⁻¹; P2 (42%), Mg (33%) and Sn (25%) in the A line at 128 cm⁻¹. An element's sites are numbered in the structure's order.", "With a least direct gap of only 1.57 eV in r²SCAN+rVV10, the Raman strengths are rough, and in our test a gap of 1.2 eV gave ZnO the wrong strongest line. They grow fast as a gap narrows, so any error in the gap shows in them, and a laser of 2.33 eV that is near the real gap, or above it, gives other strengths, by resonance.", "Polar modes are given at their transverse frequencies, with only the Raman area that is scattered within about 15 cm⁻¹ of those. Their longitudinal and oblique waves scatter at other frequencies, up to 385 cm⁻¹, and are left out of the lines, the total and the shares.", "A separate calculation of its harmonic spectrum, by frozen waves, found no imaginary mode at its own wavevectors."]}, "run_times": {"this_property": ["r²SCAN+rVV10 finite-difference Γ-point phonons with their ground state (8 atoms, 75 k-points): 66 s on 16 vCPUs (AMD EPYC).", "r²SCAN DFPT permittivity and Born charges with their ground state (8 atoms, 75 k-points, 7×7×7 k-mesh for the density and further k-points of its own for the field's response): 63 s on 16 vCPUs (AMD EPYC).", "r²SCAN DFPT Raman tensors and χ⁽²⁾ with their ground state (8 atoms, 4×4×4 k-mesh, 7×7×7 k-mesh for the density and further k-points of its own for the field's response): 6.0 min on 16 vCPUs (AMD EPYC).", "Together these used 2.2 vCPU-hours."]}}